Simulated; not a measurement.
{"material": "Fd-3m PrPt₂(110) on Fm-3m TiC(100)", "family": "joints between two conductors", "design": {"substrate": "TiC", "film": "PrPt2", "fit": 1}, "method": "One abrupt interface between two stoichiometric slabs in vacuum, at 0 K, with the film strained to the substrate. Indices are on the axes of each space group's standard setting. Each crystal was relaxed beforehand in r²SCAN+rVV10 in VASP. The learned potential PET-MAD ranked its faces and endings, and with D3 chose the arrangement, and but for magnetic metals and some other magnets set the film's thinning and inner displacements and each slab's far face, which DFT holds as they are. r²SCAN+rVV10 in our DFT code (PAW, 480 eV, dipole correction) relaxed up to 6 Å on each side of the interface, and the same atoms of each slab alone, for up to three pairs of endings. The values are those of the pair with the highest work of separation less the cost of its two cuts, which is the potential's less what the bare slabs gain in DFT.", "check_against_measurements": {"summary": "The works were compared with published values for 30 pairs. The 6 pairs of solid elements, whose values rest on estimated surface energies, were 0.27 J/m² off (root mean square), but the 24 of a metal on a carbide, nitride or boride, mostly measured as liquid drops and then raised by 28% (the median by which the solid metals' calculated surface energies exceed their liquids' measured surface tensions), were 1.3 J/m² too high on average, and their differences hardly beat predicting none (1.15 against 1.26 J/m²). The work functions of 41 faces, nearly all of elements, were 0.31 eV off, and 0.11 eV too low on average. Works between other compounds, and the distance, are unchecked. About a fifth of the library was added after this comparison: most of its magnets, ordered alloys and semimetals, every crystal of over 24 atoms, and those with Pr, Nd or a noble gas.", "properties": {"work of separation": {"bar": "missed, with an error in a change of 1.18 J/m², against a bar of 0.45 and 1.44 for predicting no change", "least_change_taken_as_resolved": "1.45 J/m²"}, "contact potential": {"bar": "missed, with an error in a change of 0.41 eV, against a bar of 0.30 and 0.82 for predicting no change", "least_change_taken_as_resolved": "0.45 eV"}}}, "warnings": ["The 4f electrons of Pr are held in the core, as for a trivalent atom, by pslibrary's PAW files with an added f projector that was set by agreement with VASP.", "Nothing tests how far the two crystals would react in time, or whether this interface could be grown. Other faces, endings or oxygen contents can give very different values."], "caution": "Some of these results are doubtful; see the notes after them.", "substrate": {"formula": "TiC", "space_group": "Fm-3m", "lattice_lengths_A": [4.326, 4.326, 4.326], "face": "(100)", "cells_in_the_ending": 1, "outer_planes_before_relaxing": "TiC, TiC at 2.2 Å", "on_the_relaxed_bare_face": "each element's outermost atom lies at a depth of 0.0 Å for C and 0.1 Å for Ti", "bare_work_function_eV": 4.6}, "film": {"formula": "PrPt2", "space_group": "Fd-3m", "lattice_lengths_A": [7.769, 7.769, 7.769], "face": "(110)", "cells_in_the_ending": 1, "outer_planes_before_relaxing": "Pt₂, Pr₂Pt₂ at 1.4 Å, Pt₂ at 2.7 Å", "on_the_relaxed_bare_face": "each element's outermost atom lies at a depth of 0.0 Å for Pr and 0.4 Å for Pt", "note": "The lattice lengths are the unstrained crystal's, and the bare levels the strained film's.", "bare_work_function_eV": 3.41}, "fit": "2 cells of PrPt₂(110) on 9 of TiC(100), with [1-12] along [011], in 84.2 Å² and 168 atoms; the film is strained by +2.3% and −3.5% in the plane and +1.2% along its normal", "values": {"work_of_separation_J_per_m2": 2.64, "shortest_distance_across_A": 2.06, "contact_potential_eV": -1.19}, "standard_errors": {}, "definitions": {"work_of_separation_J_per_m2": "The energy to part the interface into two relaxed slabs, with the film still strained.", "shortest_distance_across_A": "The shortest distance between an atom of the substrate and one of the film.", "contact_potential_eV": "The film's work function less the substrate's, on the bare faces that join."}, "search": ["the learned potential PET-MAD, with D3's dispersion, relaxed 30 placings of 3 pairs of endings, and has a work of separation of 2.83 J/m² for this one", "TiC ends, before relaxing and in one cell of its face, in TiC, TiC at 2.2 Å", "PrPt₂ ends, before relaxing and in one cell of its face, in Pt₂, Pr₂Pt₂ at 1.4 Å, Pt₂ at 2.7 Å", "the potential has no spin, and was given La in place of Pr"], "other_endings": ["in the same DFT with PrPt₂ ending in Pt, Pr₂Pt₂ at 1.4 Å, Pt₂ at 2.7 Å (the cut goes through a plane of Pt₂, and leaves it partly filled, with Pt), which ranks 0.47 J/m² behind: contact potential −0.67 eV and work of separation 2.13 J/m², with a bare work function of 3.93 eV for PrPt₂ and Pt–C nearest across (its joined cell's furthest atom, of Pr, moved 0.49 Å)", "in the same DFT with PrPt₂ ending in Pr₂Pt₂, Pt₂ at 1.4 Å, Pr₂Pt₂ at 2.7 Å, which ranks 0.74 J/m² behind: contact potential −1.65 eV and work of separation 1.96 J/m², with a bare work function of 2.96 eV for PrPt₂ and Pt–C nearest across (its joined cell's furthest atom, of Pt, moved 0.33 Å)"], "bonding": "shortest distance across 2.06 Å (Pt–C, the film's atom first); contacts within 1.17 times their covalent radii and 0.7 Å of both atoms' shortest: Pt–C 4.7 per nm² at 2.06–2.09 Å, Pt–Ti 4.7 per nm² at 2.59–2.63 Å, Pr–C 4.7 per nm² at 2.65–3.02 Å, Pr–Ti 4.7 per nm² at 3.50–3.53 Å", "structure": {"cell_A": [[-9.177, 0.0, 0.0], [-3.059, -9.177, 0.0], [0.0, 0.0, 40.32]], "symbols": "Ti C Ti C Ti C Ti C Ti C Ti C Ti C Ti C Ti C Ti C Ti C Ti C Ti C Ti C Ti C Ti C Ti C Ti C Ti C Ti C Ti C Ti C Ti C Ti C Ti C Ti C Ti C Ti C Ti C Ti C Ti C Ti C Ti C Ti C Ti C Ti C Ti C Ti C Ti C Ti C Ti C Ti C Ti C Ti C Ti C Ti C Ti C Ti C Ti C Ti C Ti C Ti C Ti C Ti C Pr Pr Pt Pt Pt Pt Pr Pr Pt Pt Pt Pt Pr Pr Pt Pt Pt Pt Pr Pr Pt Pt Pt Pt Pr Pr Pt Pt Pt Pt Pr Pr Pt Pt Pt Pt Pr Pr Pt Pt Pt Pt Pr Pr Pt Pt Pt Pt Pr Pr Pt Pt Pt Pt Pr Pr Pt Pt Pt Pt", "substrate_atoms": 108, "positions_from_the_learned_potential_A": [[-7.65, -4.59, 7.52], [-9.18, -6.12, 7.42], [-9.18, -6.12, 9.61], [-7.65, -4.59, 9.59], [-7.65, -4.59, 11.75], [-9.18, -6.12, 11.74], [-9.18, -6.12, 13.9], [-7.65, -4.59, 13.91], [-7.65, -4.59, 16.01], [-9.18, -6.12, 16.06], [-9.2, -6.1, 18.08], [-7.65, -4.59, 18.22], [-7.65, -1.53, 7.52], [-9.18, -3.06, 7.42], [-9.18, -3.06, 9.61], [-7.65, -1.53, 9.59], [-7.65, -1.53, 11.75], [-9.18, -3.06, 11.74], [-9.18, -3.05, 13.9], [-7.65, -1.53, 13.92], [-7.64, -1.53, 16.06], [-9.18, -3.07, 16.09], [-9.15, -3.11, 18.14], [-7.65, -1.54, 18.26], [-4.59, -4.59, 7.52], [-6.12, -6.12, 7.42], [-6.12, -6.12, 9.61], [-4.59, -4.59, 9.59], [-4.59, -4.59, 11.75], [-6.12, -6.12, 11.74], [-6.12, -6.12, 13.9], [-4.59, -4.59, 13.91], [-4.58, -4.59, 16.02], [-6.12, -6.12, 16.09], [-6.14, -6.07, 18.14], [-4.6, -4.56, 18.3], [-4.59, -1.53, 7.52], [-6.12, -3.06, 7.42], [-6.12, -3.06, 9.61], [-4.59, -1.53, 9.59], [-4.59, -1.53, 11.75], [-6.12, -3.06, 11.74], [-6.12, -3.05, 13.9], [-4.59, -1.53, 13.91], [-4.59, -1.52, 16.05], [-6.11, -3.06, 16.06], [-6.09, -3.08, 18.08], [-4.58, -1.51, 18.26], [-7.65, -7.65, 7.52], [-9.18, -9.18, 7.42], [-9.18, -9.17, 9.61], [-7.65, -7.65, 9.59], [-7.65, -7.64, 11.75], [-6.12, -0.0, 11.74], [-9.18, -9.18, 13.91], [-7.65, -7.65, 13.92], [-7.65, -7.65, 16.06], [-6.12, -0.0, 16.1], [-6.12, -0.0, 18.16], [-7.65, -7.64, 18.26], [-1.53, -4.59, 7.52], [-3.06, -6.12, 7.42], [-3.06, -6.12, 9.61], [-1.53, -4.59, 9.59], [-1.53, -4.59, 11.75], [-3.06, -6.12, 11.74], [-3.06, -6.12, 13.9], [-1.53, -4.59, 13.91], [-1.53, -4.59, 16.02], [-3.06, -6.12, 16.07], [-3.02, -6.1, 18.12], [-10.7, -4.62, 18.29], [-1.53, -1.53, 7.52], [-3.06, -3.06, 7.42], [-3.06, -3.06, 9.61], [-1.53, -1.53, 9.59], [-1.53, -1.53, 11.75], [-3.06, -3.06, 11.74], [-3.06, -3.05, 13.9], [-1.53, -1.53, 13.92], [-1.53, -1.54, 16.08], [-3.06, -3.07, 16.07], [-3.09, -3.08, 18.12], [-1.53, -1.54, 18.22], [-4.59, -7.65, 7.52], [-6.12, -9.18, 7.42], [-6.12, -9.17, 9.61], [-4.59, -7.65, 9.59], [-4.59, -7.64, 11.75], [-3.06, -0.0, 11.74], [-6.11, -9.17, 13.91], [-4.59, -7.65, 13.92], [-4.59, -7.64, 16.08], [-6.12, -9.17, 16.1], [-3.08, -0.01, 18.14], [-4.58, -7.64, 18.22], [-10.71, -7.65, 7.52], [-3.06, -9.18, 7.42], [-3.06, -9.17, 9.61], [-10.71, -7.65, 9.59], [-10.71, -7.64, 11.75], [-0.0, -0.0, 11.74], [-0.0, -0.0, 13.91], [-10.71, -7.65, 13.91], [-10.71, -7.66, 16.05], [-9.17, -0.01, 16.1], [-12.22, -9.16, 18.14], [-10.71, -7.67, 18.26], [-4.77, -4.14, 32.9], [-10.53, -5.09, 32.9], [-7.65, -4.62, 32.31], [-9.18, -2.32, 32.38], [-3.57, -6.73, 31.71], [-2.55, -2.51, 31.73], [-9.25, -4.04, 29.87], [-9.09, -0.61, 29.87], [-3.04, -4.62, 30.03], [-10.7, -6.92, 29.98], [-2.31, -2.34, 28.55], [-3.8, -6.89, 28.55], [-4.6, -4.02, 27.15], [-10.69, -5.21, 27.15], [-7.64, -4.61, 27.15], [-9.17, -2.32, 27.15], [-3.82, -6.91, 25.76], [-2.29, -2.32, 25.77], [-9.28, -4.11, 24.3], [-9.06, -0.59, 24.38], [-3.05, -4.61, 24.39], [-10.72, -6.93, 24.41], [-2.45, -2.49, 22.82], [-3.65, -6.73, 22.82], [-4.8, -4.33, 20.97], [-10.5, -4.87, 20.96], [-7.65, -4.62, 21.78], [-9.14, -2.31, 21.92], [-4.23, -7.31, 20.18], [-1.89, -1.89, 20.18], [-10.89, -8.73, 32.9], [-4.41, -0.5, 32.9], [-1.53, -0.03, 32.31], [-6.12, -6.91, 32.38], [-6.63, -2.14, 31.71], [-8.67, -7.1, 31.73], [-6.19, -8.63, 29.87], [-6.03, -5.2, 29.87], [-6.1, -0.03, 30.03], [-4.58, -2.33, 29.98], [-8.42, -6.93, 28.55], [-6.86, -2.3, 28.55], [-10.72, -8.61, 27.15], [-4.57, -0.62, 27.15], [-1.53, -0.03, 27.15], [-6.11, -6.91, 27.15], [-6.88, -2.32, 25.76], [-8.41, -6.91, 25.77], [-6.22, -8.64, 24.39], [-6.0, -5.12, 24.3], [-6.11, -0.03, 24.33], [-4.56, -2.3, 24.41], [-8.58, -6.96, 22.89], [-6.7, -2.29, 22.88], [-10.8, -8.39, 21.22], [-4.49, -0.79, 21.22], [-1.52, -0.02, 22.05], [-6.14, -6.91, 21.92], [-7.16, -1.96, 20.24], [-8.13, -7.22, 20.24]], "relaxed_positions_A": [[-7.65, -4.59, 7.52], [-9.18, -6.12, 7.42], [-9.18, -6.12, 9.61], [-7.65, -4.59, 9.59], [-7.65, -4.59, 11.75], [-9.18, -6.12, 11.74], [-9.18, -6.12, 13.9], [-7.65, -4.59, 13.91], [-7.65, -4.59, 16.02], [-9.18, -6.12, 16.06], [-9.19, -6.1, 18.1], [-7.65, -4.59, 18.23], [-7.65, -1.53, 7.52], [-9.18, -3.06, 7.42], [-9.18, -3.06, 9.61], [-7.65, -1.53, 9.59], [-7.65, -1.53, 11.75], [-9.18, -3.06, 11.74], [-9.18, -3.05, 13.9], [-7.65, -1.53, 13.92], [-7.64, -1.53, 16.06], [-9.18, -3.06, 16.1], [-9.16, -3.09, 18.16], [-7.64, -1.54, 18.27], [-4.59, -4.59, 7.52], [-6.12, -6.12, 7.42], [-6.12, -6.12, 9.61], [-4.59, -4.59, 9.59], [-4.59, -4.59, 11.75], [-6.12, -6.12, 11.74], [-6.12, -6.12, 13.9], [-4.59, -4.59, 13.91], [-4.59, -4.59, 16.02], [-6.12, -6.12, 16.1], [-6.14, -6.09, 18.16], [-4.6, -4.56, 18.32], [-4.59, -1.53, 7.52], [-6.12, -3.06, 7.42], [-6.12, -3.06, 9.61], [-4.59, -1.53, 9.59], [-4.59, -1.53, 11.75], [-6.12, -3.06, 11.74], [-6.12, -3.06, 13.9], [-4.59, -1.53, 13.92], [-4.59, -1.52, 16.04], [-6.11, -3.06, 16.06], [-6.1, -3.08, 18.1], [-4.58, -1.52, 18.33], [-7.65, -7.65, 7.52], [-9.18, -9.18, 7.42], [-9.18, -9.17, 9.61], [-7.65, -7.65, 9.59], [-7.65, -7.64, 11.75], [-6.12, -0.0, 11.74], [-9.18, -9.18, 13.91], [-7.65, -7.65, 13.92], [-7.66, -7.65, 16.06], [-6.12, -0.0, 16.1], [-6.12, -0.0, 18.19], [-7.65, -7.64, 18.27], [-1.53, -4.59, 7.52], [-3.06, -6.12, 7.42], [-3.06, -6.12, 9.61], [-1.53, -4.59, 9.59], [-1.53, -4.59, 11.75], [-3.06, -6.12, 11.74], [-3.06, -6.12, 13.9], [-1.53, -4.59, 13.91], [-1.53, -4.59, 16.02], [-3.06, -6.11, 16.07], [-3.03, -6.1, 18.13], [-10.69, -4.62, 18.32], [-1.53, -1.53, 7.52], [-3.06, -3.06, 7.42], [-3.06, -3.06, 9.61], [-1.53, -1.53, 9.59], [-1.53, -1.53, 11.75], [-3.06, -3.06, 11.74], [-3.06, -3.05, 13.9], [-1.53, -1.53, 13.92], [-1.54, -1.54, 16.07], [-3.06, -3.07, 16.07], [-3.09, -3.08, 18.13], [-1.53, -1.53, 18.26], [-4.59, -7.65, 7.52], [-6.12, -9.18, 7.42], [-6.12, -9.17, 9.61], [-4.59, -7.65, 9.59], [-4.59, -7.64, 11.75], [-3.06, -0.0, 11.74], [-6.12, -9.17, 13.91], [-4.59, -7.65, 13.92], [-4.58, -7.64, 16.07], [-6.12, -9.18, 16.11], [-3.06, -0.01, 18.17], [-4.59, -7.65, 18.26], [-10.71, -7.65, 7.52], [-3.06, -9.18, 7.42], [-3.06, -9.17, 9.61], [-10.71, -7.65, 9.59], [-10.71, -7.64, 11.75], [-0.0, -0.0, 11.74], [-0.0, -0.0, 13.91], [-10.71, -7.65, 13.92], [-10.7, -7.65, 16.04], [-9.17, -0.0, 16.11], [-12.23, -9.17, 18.16], [-10.71, -7.66, 18.33], [-4.78, -4.13, 32.82], [-10.53, -5.08, 32.82], [-7.65, -4.61, 32.23], [-9.18, -2.31, 32.3], [-3.57, -6.72, 31.62], [-2.56, -2.5, 31.65], [-9.26, -4.03, 29.79], [-9.09, -0.6, 29.79], [-3.05, -4.61, 29.95], [-10.7, -6.91, 29.9], [-2.31, -2.33, 28.47], [-3.8, -6.88, 28.47], [-4.6, -4.01, 27.07], [-10.69, -5.2, 27.07], [-7.65, -4.6, 27.07], [-9.17, -2.31, 27.07], [-3.82, -6.9, 25.68], [-2.29, -2.31, 25.68], [-9.24, -4.09, 24.25], [-9.1, -0.57, 24.35], [-3.05, -4.6, 24.37], [-10.71, -6.91, 24.35], [-2.44, -2.48, 22.83], [-3.67, -6.72, 22.84], [-4.77, -4.26, 20.95], [-10.53, -4.93, 20.94], [-7.65, -4.6, 21.67], [-9.17, -2.32, 21.86], [-4.1, -7.23, 20.22], [-2.01, -1.96, 20.22], [-10.89, -8.72, 32.82], [-4.41, -0.49, 32.82], [-1.54, -0.02, 32.23], [-6.12, -6.9, 32.3], [-6.63, -2.13, 31.62], [-8.68, -7.09, 31.65], [-6.2, -8.62, 29.79], [-6.03, -5.19, 29.79], [-6.11, -0.02, 29.95], [-4.59, -2.32, 29.9], [-8.43, -6.92, 28.47], [-6.86, -2.29, 28.47], [-10.72, -8.6, 27.07], [-4.57, -0.61, 27.07], [-1.53, -0.01, 27.07], [-6.11, -6.9, 27.07], [-6.88, -2.31, 25.68], [-8.41, -6.9, 25.68], [-6.19, -8.63, 24.35], [-6.05, -5.12, 24.25], [-6.11, -0.02, 24.3], [-4.58, -2.3, 24.35], [-8.53, -6.95, 22.89], [-6.76, -2.26, 22.89], [-10.76, -8.42, 21.25], [-4.53, -0.77, 21.25], [-1.53, -0.01, 21.98], [-6.12, -6.89, 21.86], [-7.14, -1.98, 20.25], [-8.15, -7.2, 20.25]], "largest_force_eV_per_A": 0.03}, "notes_on_the_results": {"warnings": ["Alone, the slab of PrPt₂ has rearranged, moving an atom of Pr by 1.7 Å. Its bare levels are that slab's, and the work is measured against it."]}, "run_times": ["structure search with the learned potential PET-MAD and D3 (168 atoms): 293 s on 16 vCPUs (AMD EPYC).", "r²SCAN+rVV10 relaxation of a slab in our DFT code, 7 runs (60 to 168 atoms): 57 to 383 s each on 16 vCPUs (AMD EPYC, Intel Xeon).", "r²SCAN+rVV10 single point of a slab in our DFT code, 7 runs (60 to 168 atoms): 80 to 1,298 s each on 16 vCPUs (AMD EPYC, Intel Xeon)."]}